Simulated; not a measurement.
{"material": "amorphous Si₇₄Zr₂₁Al₅ oxide", "family": "silicate glasses and oxynitrides", "design": {"base": "Si", "second": "Zr", "second_percent": 21, "third": "Al", "third_percent": 5, "fourth": null, "fourth_percent": 0, "nitrogen": 0}, "nominal_atomic_percent": {"Al": 1.68, "O": 66.39, "Si": 24.87, "Zr": 7.06}, "method": "One cell of this glass, which learned potentials quenched from the melt and DFT then relaxed. One cell's values scatter about the glass's. Springs kept the hot anions from pairing. So fast a quench leaves more disorder than a real glass has, and the composition may really crystallise or unmix. VASP then calculated the cells in r²SCAN+rVV10 at one k-point, without spin. A cell counts as relaxed if no force is over 0.15 eV/Å. A learned potential proposes how the ions follow a strain or a field, and directions in which it slides are pinned. That can leave one cell's modulus a fifth too high. The moduli are Voigt's averages, an upper bound. Neighbours are counted within 1.32 times the cation's usual distance to its three nearest anions, and their means are over the cations. The mean bond length averages each kind of bond's median. The formation energy is from the elements' crystals and molecules, whose runs had their own cutoff and k-meshes, with no correction. The electrons' responses are plain r²SCAN's. The spectrum is of independent electrons on a finer mesh, with the empty bands raised by HSE06's shift. Tauc's line is fitted where α is 30,000 to 200,000 per cm, and no gap is given where it ends well below the cells' lowest transitions. The index is at 633 nm, from ε∞ in a finite field, with that spectrum's dispersion.", "check_against_measurements": {"summary": "Against measurements on dense films and bulk glasses of oxides and oxynitrides, this method's mean error, and its root-mean-square error in a change, were: density 1% low and 5% (45 cases); Young's modulus 18% low and 21% (29 cases); index 1% high and 3% (34 cases); dielectric constant κ 3% low and 37% (76 cases); Tauc gap 13% low and 23% (31 cases, and 1 with no value). Over amorphous materials of all sorts, they were 1% high and 2% for 50 bond lengths, and 1% high and 13% for 53 coordination numbers. No formation energy or thermal conductivity was compared.", "properties": {"density": {"bar": "met", "least_change_taken_as_resolved": "12%"}, "Young's modulus": {"bar": "missed, with an error in a change of 21% (23% among films), against a bar of 11% and 64% for predicting no change", "least_change_taken_as_resolved": "26%"}, "refractive index": {"bar": "missed, with an error in a change of 4.1% among films, against a bar of 3.5% and 19% for predicting no change", "least_change_taken_as_resolved": "7%"}, "dielectric constant κ": {"bar": "missed, with an error in a change of 37% (45% among films), against a bar of 15% and 90% for predicting no change", "least_change_taken_as_resolved": "57%"}, "Tauc gap": {"bar": "missed, with an error in a change of 23%, against a bar of 9% and 39% for predicting no change", "least_change_taken_as_resolved": "26%"}, "mean bond length": {"bar": "missed, with an error in a change of 2.7% among films, against a bar of 2% and 22% for predicting no change", "least_change_taken_as_resolved": "4%"}, "mean coordination number": {"bar": "missed, with an error in a change of 13% (15% among films), against a bar of 10% and 69% for predicting no change", "least_change_taken_as_resolved": "17%"}}}, "atoms_in_the_cell": {"Al": 2, "O": 67, "Si": 25, "Zr": 7}, "density_g_per_cm3": 3.011, "youngs_modulus_gpa": 95.726, "mean_coordination": 4.382, "mean_bond_length_angstrom": 1.761, "formation_energy_ev_per_atom": -3.09, "static_dielectric_constant": 6.668, "refractive_index": 1.644, "tauc_gap_ev": 5.638, "bulk_modulus_gpa": 64.683, "shear_modulus_gpa": 38.188, "electronic_dielectric_constant": 2.655, "hse06_gap_between_levels_at_gamma_ev": 5.505, "failures": [], "structure_from_the_learned_potential": {"cubic_cell_side_angstrom": 11.093, "positions_angstrom": {"Al": [[9.598, 0.32, 1.464], [0.442, 4.287, 8.96]], "O": [[6.742, 0.626, 4.46], [10.914, 4.719, 3.515], [5.287, 7.503, 4.727], [10.423, 1.784, 0.949], [1.199, 9.139, 8.096], [4.817, 10.032, 4.807], [3.492, 1.439, 10.891], [7.112, 9.713, 6.177], [8.525, 7.632, 7.353], [8.83, 2.583, 9.978], [1.192, 4.577, 5.805], [10.949, 6.073, 8.825], [6.541, 4.017, 0.067], [5.504, 5.442, 2.871], [0.499, 0.701, 7.673], [6.222, 4.719, 5.8], [5.551, 8.967, 2.503], [10.028, 3.048, 5.097], [3.791, 4.078, 6.381], [7.705, 3.737, 7.733], [3.795, 4.556, 10.024], [3.669, 7.155, 9.619], [6.15, 5.606, 9.13], [5.443, 0.65, 6.723], [3.157, 0.997, 8.129], [4.071, 3.648, 1.562], [8.637, 1.069, 2.752], [0.518, 8.255, 10.411], [2.018, 2.149, 6.08], [9.661, 10.022, 6.757], [3.207, 5.204, 3.663], [0.553, 7.502, 3.468], [10.242, 6.356, 0.379], [7.498, 6.272, 0.544], [1.786, 8.118, 5.677], [4.633, 6.29, 7.218], [9.095, 3.783, 1.35], [3.666, 6.163, 1.06], [6.729, 2.748, 2.855], [1.881, 3.806, 8.188], [3.66, 8.681, 7.475], [5.813, 8.322, 8.719], [8.348, 5.419, 3.434], [5.25, 10.94, 9.199], [0.347, 1.378, 3.397], [1.313, 10.043, 3.915], [7.718, 10.046, 8.994], [1.767, 10.568, 10.368], [3.995, 10.15, 0.733], [8.624, 10.826, 0.216], [8.941, 7.805, 2.107], [0.021, 3.754, 10.533], [8.879, 8.279, 10.511], [8.607, 5.324, 9.614], [2.321, 10.588, 6.25], [9.041, 1.281, 7.805], [5.234, 2.476, 8.699], [6.15, 0.345, 1.831], [1.614, 5.872, 10.582], [2.098, 0.394, 1.782], [10.828, 10.328, 1.909], [10.169, 3.751, 7.939], [6.293, 9.437, 11.084], [8.989, 8.304, 4.891], [9.935, 5.69, 5.789], [3.17, 8.349, 3.451], [10.303, 10.29, 9.297]], "Si": [[10.823, 4.465, 5.14], [2.244, 3.674, 6.629], [0.811, 9.575, 9.58], [4.485, 7.52, 8.251], [4.774, 0.993, 8.157], [4.696, 8.709, 3.864], [0.878, 11.071, 2.764], [1.663, 8.472, 4.066], [7.173, 5.281, 10.316], [10.111, 0.09, 7.742], [8.886, 2.815, 8.363], [4.0, 5.105, 2.274], [8.525, 8.899, 6.298], [6.198, 9.673, 9.476], [9.849, 3.036, 0.088], [8.835, 9.83, 10.128], [5.505, 10.021, 1.289], [1.993, 0.859, 7.012], [8.882, 7.214, 0.65], [7.01, 1.175, 2.973], [3.228, 5.96, 10.606], [2.252, 9.1, 6.853], [2.818, 0.108, 0.388], [0.239, 6.663, 10.333], [6.043, 10.772, 5.56]], "Zr": [[10.142, 2.81, 3.097], [7.217, 4.561, 2.191], [4.683, 5.664, 5.018], [9.736, 6.904, 3.725], [9.085, 5.754, 7.7], [5.586, 4.343, 7.607], [4.635, 3.029, 10.88]]}}, "structure_relaxed_by_dft": {"cubic_cell_side_angstrom": 11.08, "positions_angstrom": {"Al": [[9.587, 0.32, 1.466], [0.446, 4.289, 8.951]], "O": [[6.733, 0.632, 4.452], [10.892, 4.721, 3.527], [5.309, 7.499, 4.734], [10.421, 1.781, 0.955], [1.191, 9.122, 8.09], [4.801, 10.027, 4.793], [3.484, 1.442, 10.88], [7.099, 9.702, 6.164], [8.498, 7.633, 7.362], [8.826, 2.571, 9.973], [1.198, 4.584, 5.804], [10.94, 6.071, 8.822], [6.536, 4.016, 0.064], [5.489, 5.428, 2.872], [0.499, 0.707, 7.673], [6.229, 4.73, 5.792], [5.547, 8.933, 2.493], [10.017, 3.038, 5.106], [3.802, 4.059, 6.369], [7.686, 3.726, 7.739], [3.82, 4.57, 9.993], [3.662, 7.167, 9.593], [6.175, 5.62, 9.099], [5.436, 0.656, 6.715], [3.151, 0.991, 8.117], [4.032, 3.671, 1.546], [8.623, 1.076, 2.744], [0.519, 8.249, 10.41], [2.018, 2.15, 6.065], [9.656, 10.004, 6.751], [3.18, 5.243, 3.657], [0.554, 7.466, 3.458], [10.236, 6.353, 0.4], [7.492, 6.269, 0.543], [1.763, 8.095, 5.677], [4.608, 6.278, 7.2], [9.084, 3.777, 1.354], [3.684, 6.19, 1.048], [6.686, 2.736, 2.814], [1.886, 3.801, 8.182], [3.655, 8.681, 7.444], [5.814, 8.314, 8.677], [8.343, 5.384, 3.437], [5.241, 10.925, 9.196], [0.338, 1.363, 3.411], [1.308, 10.007, 3.912], [7.715, 10.04, 8.973], [1.759, 10.568, 10.357], [3.991, 10.134, 0.725], [8.613, 10.828, 0.212], [8.918, 7.811, 2.116], [0.031, 3.754, 10.525], [8.874, 8.271, 10.495], [8.63, 5.294, 9.628], [2.301, 10.576, 6.231], [9.026, 1.279, 7.792], [5.225, 2.476, 8.692], [6.152, 0.323, 1.82], [1.622, 5.863, 10.575], [2.094, 0.387, 1.789], [10.808, 10.309, 1.912], [10.161, 3.749, 7.934], [6.29, 9.402, 11.061], [8.991, 8.283, 4.894], [9.919, 5.682, 5.804], [3.174, 8.316, 3.461], [10.292, 10.281, 9.287]], "Si": [[10.809, 4.46, 5.154], [2.249, 3.671, 6.622], [0.806, 9.567, 9.573], [4.478, 7.521, 8.222], [4.769, 0.99, 8.152], [4.701, 8.692, 3.862], [0.877, 11.046, 2.769], [1.662, 8.437, 4.063], [7.178, 5.277, 10.298], [10.1, 0.092, 7.732], [8.879, 2.81, 8.355], [3.978, 5.126, 2.268], [8.512, 8.891, 6.295], [6.195, 9.656, 9.454], [9.846, 3.035, 0.091], [8.823, 9.825, 10.117], [5.501, 9.989, 1.279], [1.988, 0.86, 7.0], [8.873, 7.216, 0.655], [6.994, 1.169, 2.96], [3.237, 5.968, 10.584], [2.237, 9.09, 6.841], [2.812, 0.108, 0.391], [0.245, 6.656, 10.334], [6.03, 10.764, 5.55]], "Zr": [[10.128, 2.799, 3.101], [7.198, 4.553, 2.18], [4.673, 5.668, 5.02], [9.721, 6.882, 3.72], [9.057, 5.76, 7.703], [5.589, 4.336, 7.597], [4.63, 3.03, 10.871]]}}, "run_times": ["melt and quench on the learned potential PET-MAD-S 1.6 (with VASP's single points, to correct its pressure), 6 runs (99 to 101 atoms): 2,948 to 5,961 s each on 4 vCPUs (AMD EPYC, Intel Xeon).", "r²SCAN+rVV10 relaxation in VASP, 6 runs (99 to 101 atoms): 197 to 680 s each on 16 vCPUs (AMD EPYC, Intel Xeon).", "r²SCAN response to a field in VASP, 4 runs (101 atoms): 1,303 to 1,654 s each on 16 vCPUs (AMD EPYC).", "r²SCAN+rVV10 force constants in VASP, 4 runs (101 atoms): 599 to 867 s each on 16 vCPUs (AMD EPYC).", "r²SCAN+rVV10 elastic constants in VASP, 6 runs (99 to 101 atoms): 621 to 1,142 s each on 16 vCPUs (AMD EPYC, Intel Xeon).", "HSE06 levels in VASP, 4 runs (101 atoms): 150 to 219 s each on 16 vCPUs (AMD EPYC, Intel Xeon).", "r²SCAN optical spectrum in VASP, 4 runs (101 atoms): 652 to 1,041 s each on 16 vCPUs (AMD EPYC)."]}